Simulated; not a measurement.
{"molecule": "S(OH)(OEt)", "what": "The cross section and rate for the ionisation of ethoxo(hydroxo)sulfur by electrons, with its polarisability, in the gas", "formula": "C2H6O2S", "ligands": {"OH": "hydroxo", "OEt": "ethoxo"}, "about": "Each species is calculated as one molecule in vacuum, in its lowest form found. Molecules are chosen to fill series, and some have never been made.", "series": ["The ions of M(OH)(OEt), in the gas", "The ions of S(OEt)X, in the gas", "The ions of S(OH)X, in the gas", "The ions of S(OH)₂₋ₙ(OEt)ₙ, in the gas"], "method": {"structure": "The lowest form found of the neutral, a singlet, from starts that the learned potential OrbMol-v2 proposed. It was relaxed in ωB97X-D3(BJ), in PySCF.", "cross_section": "The binary-encounter-Bethe (BEB) model of Kim and Rudd (Phys. Rev. A 50, 3954), a formula with no fitted constant, on the binding and kinetic energies of Hartree–Fock orbitals from PySCF 2.15.1. Those are in def2-TZVP. The level with the largest share (95%) of the orbital that ωB97X-D3(BJ)'s ion lacks is moved to ωB97M-V's vertical ionisation energy, as is any that lies above that, and the others keep Hartree–Fock's energies, which are often too deep. The rates depend strongly on those levels, so they're rougher than the peak. It's the total over all the ions that a collision gives, but leaves out excitation followed by autoionisation. Orbitals of like energies are listed together. Atoms beyond Ne have that basis uncontracted, and SBKJC core potentials, after Huo and Kim (Chem. Phys. Lett. 319, 576). Ionisation from those cores is left out.", "on_G₀W₀'s_levels": "The same sum, on ωB97X-D3(BJ)'s orbitals in that basis, with their binding energies from PySCF's G₀W₀ (density-fitted, by analytic continuation), and with no level moved. Each estimates a band of the photoelectron spectrum, without spin–orbit coupling, though beyond about 20 eV a real band often breaks up into satellites. Levels that DFT puts deeper than 40 eV only keep DFT's energies, and are marked so. A level's make-up is Löwdin's, in the free atoms' orbitals.", "dipole_and_polarisability": "ωB97M-V without its VV10 term, in PySCF, with all electrons in x2c-TZVPPall and diffuse functions. The polarisability is the electronic part alone, from the dipole in small static fields."}, "checks_against_measurements": ["On 13 measured peak cross sections of main-group molecules (etchants, CO2 and halides of Si, Ga, Ge and Sn), BEB on Hartree–Fock's levels is off by a mean of 1.54 Å² (20.6%), and it misses the limits that were set beforehand (20% in values, 50% in their differences, and 85% of those with the right sign). Its mean signed error is -9.8%, and its largest is 3.71 Å². Its differences between related molecules are 38% off, and 10 of the 11 that are clearly not zero have the right sign. On those 13, BEB on G₀W₀'s levels is off by 22.7%, and misses the limits too. On 7 more (alcohols, oxides of nitrogen and C2H2), which are too few to judge, the two are off by 12.5% and 20.6%, or 16.1% and 19.5% with a rough value for SiMe4.", "The rates, and the cross sections away from the peak, aren't checked.", "On 240 measured photoelectron bands up to 20 eV, of 50 small closed-shell molecules with no metal (matched in order), G₀W₀ is off by a mean of 0.24 eV (1.6%) and at most 1.0 eV, which passes the limit of 3% that was set beforehand. On 58 measured first bands of closed shells, many with heavy atoms, G₀W₀ is off by a mean of 0.15 eV (1.3%) and at most 0.5 eV, which passes the limit of 3% that was set beforehand. Radicals' aren't checked.", "On 16 measured polarisabilities (of hydrides, halides, three metallocenes and OsO4), ωB97M-V is off by a mean of 0.31 Å³ (3.6%), which passes the limit of 6% that was set beforehand, as do its trends. It had no case like this one, so this counts as unchecked."], "vertical_ionisation_energy_eV": {"ωB97M-V": 8.89, "PBE0-D3(BJ)": 8.75, "r²SCAN-D4": 8.61, "B2GP-PLYP-D3(BJ)": 8.8, "CCSD(T)": 8.93}, "Hartree–Fock_orbitals_[binding_eV,kinetic_eV,electrons]": [[9.5, 30.6, 2, "moved to the ionisation energy"], [12.5, 49.2, 2], [13.1, 49.4, 2], [14.2, 36.0, 2], [14.4, 42.4, 2], [15.1, 37.5, 2], [16.1, 39.7, 2], [16.6, 48.7, 2], [17.7, 46.4, 2], [18.3, 34.6, 2], [19.6, 45.8, 2], [22.9, 39.1, 2], [24.8, 35.8, 2], [28.2, 37.1, 2], [37.2, 71.7, 2], [38.6, 61.6, 2], [306.2, 435.9, 4], [560.5, 794.5, 4]], "BEB_cross_section_Å²": {"10 eV": 0.202, "12 eV": 0.568, "15 eV": 1.36, "20 eV": 3.51, "30 eV": 7.17, "50 eV": 10.5, "70 eV": 11.5, "100 eV": 11.4, "200 eV": 9.33, "500 eV": 5.6, "1000 eV": 3.43}, "its_peak": {"eV": 82, "Å²": 11.6}, "BEB_rate_coefficient_for_Maxwellian_electrons_m³_per_s": {"kT = 2 eV": {"value": 3e-16, "with_the_methods'_highest_and_lowest_ionisation_energies": [2.9e-16, 3.5e-16]}, "kT = 3 eV": {"value": 2.2e-15, "with_the_methods'_highest_and_lowest_ionisation_energies": [2.1e-15, 2.4e-15]}, "kT = 5 eV": {"value": 1.3e-14, "with_the_methods'_highest_and_lowest_ionisation_energies": [1.3e-14, 1.4e-14]}, "kT = 10 eV": {"value": 7.2e-14, "with_the_methods'_highest_and_lowest_ionisation_energies": [7.2e-14, 7.4e-14]}}, "on_G₀W₀'s_levels": {"G₀W₀_levels_[binding_eV,kinetic_eV,electrons,make-up]": [[9.0, 32.9, 2, "80% S 3p"], [11.3, 54.8, 2, "64% O 2p"], [11.9, 56.6, 2, "69% O 2p"], [13.2, 43.1, 2, "41% C 2p, 31% O 2p"], [13.4, 36.1, 2, "40% C 2p, 31% H 1s"], [14.2, 35.8, 2, "46% C 2p, 28% H 1s"], [14.7, 43.8, 2, "50% O 2p"], [15.1, 45.8, 2, "43% O 2p, 33% C 2p"], [16.0, 43.0, 2, "44% O 2p"], [16.7, 31.6, 2, "46% C 2p, 25% O 2p"], [18.1, 45.5, 2, "52% O 2p"], [20.6, 40.4, 2, "28% H 1s, 26% C 2s"], [22.2, 37.9, 2, "34% S 3s, 26% O 2p"], [24.9, 37.9, 2, "47% C 2s, 21% H 1s"], [31.8, 72.1, 2, "70% O 2s"], [33.0, 60.2, 2, "60% O 2s"], [280.2, 435.5, 4, "99% C 1s", "DFT's"], [523.9, 793.9, 4, "100% O 1s", "DFT's"]], "BEB_cross_section_Å²": {"10 eV": 0.171, "12 eV": 0.568, "15 eV": 1.66, "20 eV": 4.31, "30 eV": 8.41, "50 eV": 12.0, "70 eV": 12.9, "100 eV": 12.8, "200 eV": 10.4, "500 eV": 6.18, "1000 eV": 3.77}, "its_peak": {"eV": 79, "Å²": 13.0}, "BEB_rate_coefficient_for_Maxwellian_electrons_m³_per_s": {"kT = 2 eV": 3.3e-16, "kT = 3 eV": 2.5e-15, "kT = 5 eV": 1.6e-14, "kT = 10 eV": 8.5e-14}, "agreement": "Its first level, at 8.99 eV, is 1% above ωB97M-V's vertical ionisation energy. Its peak is 13% above that on Hartree–Fock's levels, and its rate at kT = 3 eV is 15% above theirs."}, "in_ωB97M-V": {"dipole_moment_D": 1.15, "mean_polarisability_Å³": 8.62}, "atoms_in_ωB97X-D3(BJ)_Å": "S 0.000 0.000 0.000; O 0.086 1.251 -1.061; H -0.545 1.927 -0.788; C -2.212 -2.525 -1.982; C -0.971 -1.714 -1.688; O -1.253 -0.871 -0.551; H -2.034 -3.178 -2.841; H -3.054 -1.870 -2.214; H -2.480 -3.145 -1.124; H -0.699 -1.078 -2.535; H -0.116 -2.352 -1.445", "run_times": ["ωB97X-D3(BJ) relaxations of a neutral species, with its vibrations, and its single points in four functionals and with spin–orbit coupling, and its ions at that structure, its Hartree–Fock orbitals and its dipole in small fields, in PySCF (11 atoms): 499 s on 4 vCPUs (AMD EPYC).", "ωB97X-D3(BJ) single points of a neutral and its cation, with the neutral's Hartree–Fock orbitals and G0W0 levels, in PySCF (11 atoms): 57 s on 4 vCPUs (AMD EPYC)."]}